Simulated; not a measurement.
{"formula": "Cs4OCl2", "space_group": "C2/m", "property": "orbital make-up of the electronic states", "method": {"name": "r²SCAN+rVV10, with Löwdin's projections of the states", "program": "our DFT code", "known_error": "In our tests on 61 crystals, our DFT code and VASP agreed within 0.05 eV on a centre and 1 point on a share nine times in ten, but another choice of orbitals often changes a share by 10 to 60% of itself, and typically moves a centre by 0.1 eV, or by 0.3 for an early metal's d and 0.7 for a metal's p."}, "notes": ["Our DFT code projects the states on free atoms' orbitals, made orthogonal by Löwdin's method, and our own script averages over energy, so counts and shares are approximate.", "A shell's centre is the mean energy of the middle 80% of its filled states, over all its element's atoms, and its marks are the means around their 10% and 90% points. Its count includes its share of the bonds, so a formally empty shell has one too.", "What a shell has below the lowest energy that is counted, as in the 2s bands of N, O and F, is left out, so its count can be short.", "Energies are from the valence-band top, and states are counted down to −12 eV, or −17 for Cs 5p. A shell may have gaps between its marks, so its centre is a mean and needn't be a level. Weight in a distant band can pull a mark far out, and the centre too.", "The shares of the highest filled and the lowest empty state are means over any states that are degenerate with them. Those within 0.3 eV can differ, since a flatter band nearby can outweigh that state.", "The empty d shell of Cs isn't projected on, so the other atoms' shares take in part of that weight.", "These states are calculated without spin–orbit coupling, which would split Cs 5p.", "The remaining notes are on the crystal's structure and ground state.", "The gap in r²SCAN+rVV10 is typically 20 to 30% too narrow, by our tests."], "caution": "Some of these results are doubtful; see the notes after them.", "structure": {"cell": {"a": 13.269, "b": 4.405, "c": 9.092, "beta": 114.3}, "sites": [["Cs", "4i", 0.0601, 0, 0.3374], ["Cs", "4i", 0.349, 0, 0.9495], ["O", "2a", 0, 0, 0], ["Cl", "4i", 0.3411, 0, 0.3342]], "relaxed_in": "r²SCAN+rVV10", "starting_structure": "a calculated one from the Alexandria database"}, "values": {"filled_shells": {"Cs 5p": {"electrons_per_atom": 5.9, "centre_eV": -8.9, "lower_mark_eV": -9.6, "upper_mark_eV": -8.2}, "O 2p": {"electrons_per_atom": 5.5, "centre_eV": -0.27, "lower_mark_eV": -0.7, "upper_mark_eV": -0.1}, "Cl 3p": {"electrons_per_atom": 5.8, "centre_eV": -3.53, "lower_mark_eV": -3.8, "upper_mark_eV": -3.3}}, "shares_within_0.3_eV_of_the_valence_band_top_percent": {"O 2p": 88, "the rest": 11}, "shares_within_0.3_eV_of_the_conduction_band_bottom_percent": {"Cl 3p": 1, "the rest": 99}, "shares_of_the_highest_filled_state_percent": {"O 2p": 90, "the rest": 10}, "shares_of_the_lowest_empty_state_percent": {"the rest": 100}}, "ground_state": {"method": "r²SCAN+rVV10", "program": "our DFT code", "energy_above_hull_meV_per_atom": 29, "magnetic_order": "none"}, "notes_on_the_results": {"notes": ["The highest energy at which Cs 5p holds most of the states is −7.96 eV, and the next band begins 4.05 eV above that.", "The rest of the states lies in shells that aren't named, such as most elements' outer s, or in no orbital, as between the atoms. At the conduction-band bottom it is so large that the named shells are a poor description. Most metals' empty p shells aren't projected on, so their neighbours' counts and shares take in part of that weight."]}, "run_times": {"this_property": ["Our DFT code, r²SCAN+rVV10 single point with density of states (7 atoms, 7×7×7 k-mesh, 14×14×14 k-mesh for the density of states): 1.9 min on 16 vCPUs (Intel Xeon)."]}}